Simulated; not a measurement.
{"property": "XPS core-level shifts at a defect", "host": "wurtzite AlN", "formula": "AlN", "space_group": "P6_3mc", "defect": "Al on a site of N", "symbol": "Al_N(+2)", "charge": 2, "series": ["Core-level shifts of the host's atoms around native defects in wurtzite AlN"], "method": "Every value is calculated by DFT, and not measured, in the plane-wave PAW program VASP 6.6.1. The cell has 160 sites, on a lattice from r²SCAN in our DFT code, with one mean-value k-point, a cutoff of 410 eV and the PAW files Al_GW and N. The start is the lowest state of this charge in an earlier search of many sites, shapes and spins, in r²SCAN and HSE06. Its relaxation is in the meta-GGA r²SCAN, as a closed shell. That state's bonds, charges and core levels are used to choose at most three atoms, within 5.5 Å of the defect. On that structure, r²SCAN, the screened hybrid HSE06 and the GGA PBEsol give each one's binding energy as the difference of two total energies (ΔSCF), without and with a whole core hole. Its electron leaves the cell, the valence electrons relax, and the atoms and the other core electrons are held. The hole has no spin, and there is no spin–orbit coupling. Such an energy holds a constant of the PAW file, so only its shift is given, from a reference in the same supercell. Our own code aligns each cell with the perfect one by its far atoms' core levels, and takes out the potential of a charged defect's images, as Kumagai and Oba's point charges (Phys. Rev. B 89, 195205) in the crystal's calculated static permittivity. Bader charges are from critic2, with the smooth valence density summed in the whole density's basins, so they can differ from all-electron ones. The warm-ups start from neutral atoms' density, which in a charged cell draws a harmless warning from VASP's mixer (BRMIX).", "definitions": "A positive shift is to a higher binding energy. It's that between two peaks of one sample, with one Fermi level, in the limit of few defects. A defect that moves the Fermi level also moves all the peaks together, which isn't counted. A charged defect's own potential is counted, with no screening by free carriers or by a nearby defect of the other sign. The initial-state part is from the Kohn–Sham core level in the ground state, and the screening part is the rest, which is negative where the electrons screen the hole better than at the reference. The final state is the one that an SCF with a closed shell reached, and there are no satellites, widths or intensities. Few atoms lie beside a dilute defect, so a shift doesn't show that its peak could be seen. A small v is a vacancy.", "lab_check": "This method missed its lab check, whose mark was a mean miss of 25%. On 36 shifts of a host's atom with one or two known bonds changed, r²SCAN's mean miss was 0.63 eV, or 56% of the measured shifts' mean size (59% in HSE06 and 52% in PBEsol). Of the 34 that were measured at 0.3 eV or more, it gave 33 the right sign and 1 almost no shift, but it gave the smaller shift of Si–H in silicon the wrong sign. All are lines of O, C, Si, Ge or As, so no metal's line was checked, and none was measured at a lone defect in a bulk crystal. They are of the same bond at a surface, at an interface or in a film, where its strain, screening and charge differ. Our shift was too large in 13 of the 14 where our defect was charged (mostly O–H), and too small in 15 of the 22 where it was neutral. On 6 shifts between two forms of a guest, mostly in heavily doped or implanted samples, r²SCAN's mean miss was 2.55 eV (89%), with every sign right. Most of that miss is from two shifts in SiO₂ between forms of opposite charge, which it made about 2.5 times too large.", "known_error": "In our tests in r²SCAN, a cell about twice as large moved 35 shifts at 16 charged defects by a mean 0.02 eV (1.5% of their mean size) and at most 0.08, and 12 shifts at 6 neutral ones by a mean 0.04 eV (6%) and at most 0.15, at a deep defect in silicon. A cutoff of 600 eV with harder PAW files for the light elements moved 20 shifts by a mean 0.01 eV (0.7%). Like atoms' core levels in the perfect cells differ by up to 0.04 eV, and mostly by under 0.01, so a shift of under 0.1 eV means little. Searching 47 defects again, with three times the random moves, found a state that was over 0.1 eV lower at 5 of their 154 stable charges (3%), all in oxides.", "notes": ["In r²SCAN 0.64 electrons lie in Bader basins with no nucleus, in the vacancy or in bonds, and no atom's charge counts them.", "In our tests on a few gas molecules, the frozen core of this PAW file for Al put two Al 2p shifts a mean 0.15 eV (12%) off all-electron ΔSCF's in PySCF."], "lines": [{"line": "Al 2p", "atom": "Al1", "which": "part of the defect itself, on no site of Al's own or sharing one", "neighbours_in_r²SCAN": "2 N at 2.08 to 2.18 Å and 4 Al at 2.25 to 2.69 Å", "Bader_charge_in_r²SCAN_e": 0.38, "against": "the line of Al in the perfect crystal", "shift_eV": {"r²SCAN": 0.21, "HSE06": 0.38, "PBEsol": 0.39}, "agreement_between_methods": "The three methods agree on the sign. They span 0.18 eV, or 55% of their mean size.", "parts_in_r²SCAN_eV": {"initial_state": 1.0, "screening": -0.79}, "alignment_and_images_included_in_r²SCAN_eV": 0.84, "reference_sites_in_r²SCAN": [{"neighbours": "4 N at 1.89 to 1.90 Å", "Bader_charge_e": 2.4}]}, {"line": "N 1s", "atom": "N3", "which": "the N whose bonds the defect changes most, or one of several such, which is on or near a site of its own, 2.1 Å from the nearest part of the defect", "neighbours_in_r²SCAN": "5 Al at 1.92 to 2.08 Å", "Bader_charge_in_r²SCAN_e": -2.48, "against": "the line of N in the perfect crystal", "shift_eV": {"r²SCAN": 1.86, "HSE06": 1.9, "PBEsol": 1.78}, "agreement_between_methods": "The three methods agree on the sign. They span 0.12 eV, or 6% of their mean size.", "parts_in_r²SCAN_eV": {"initial_state": 2.22, "screening": -0.36}, "alignment_and_images_included_in_r²SCAN_eV": 0.81, "reference_sites_in_r²SCAN": [{"neighbours": "4 Al at 1.89 to 1.90 Å", "Bader_charge_e": -2.4}]}, {"line": "Al 2p", "atom": "Al17", "which": "of the Al at and around the defect, the one with the largest initial-state shift, which is on or near a site of its own, 4.0 Å from the nearest part of the defect", "neighbours_in_r²SCAN": "4 N at 1.84 to 2.06 Å and 1 Al at 2.61 Å", "Bader_charge_in_r²SCAN_e": 2.39, "against": "the line of Al in the perfect crystal", "shift_eV": {"r²SCAN": 1.5, "HSE06": 1.52, "PBEsol": 1.43}, "agreement_between_methods": "The three methods agree on the sign. They span 0.09 eV, or 6% of their mean size.", "parts_in_r²SCAN_eV": {"initial_state": 1.55, "screening": -0.05}, "alignment_and_images_included_in_r²SCAN_eV": 0.76, "reference_sites_in_r²SCAN": [{"neighbours": "4 N at 1.89 to 1.90 Å", "Bader_charge_e": 2.4}]}], "structure_in_r²SCAN": {"shape": "One Al lies between the sites, with 2 N at 2.08 to 2.18 Å and 4 Al at 2.25 to 2.69 Å. A 4-fold site of N is empty, 1.01 Å from the Al. Of the host's other atoms, these have drawn together: Al–Al from 3.07 to 2.54 Å, Al–Al from 3.07 to 2.54 Å and Al–N from 3.08 to 2.00 Å.", "largest_force_eV_per_Å": 0.03, "triplet_above_the_closed_shell_at_this_structure_and_k_point_eV": 0.67, "nearest_and_most_shifted_atoms": {"columns": "atom, x, y and z (Å from the defect's middle), Bader charge (e), and initial-state shift (eV; Al 2p and N 1s) from its own site in the perfect crystal, or for one of the defect's own atoms from its reference", "rows": ["Al1 -0.398 0.003 -0.307 +0.38 +1.00", "Al2 1.872 0.974 0.922 +2.26 +1.28", "N3 -1.054 0.833 -2.096 -2.48 +2.22", "Al4 0.416 -2.011 0.863 +2.24 +0.72", "N5 -2.494 0.044 0.299 -2.41 +2.13", "Al6 -1.324 1.358 1.239 +2.20 +0.88", "Al7 0.542 -0.151 -2.529 +2.35 +1.44", "Al8 -2.733 -0.025 -1.637 +2.39 +1.32", "N9 -1.187 -2.796 0.285 -2.39 +0.76", "N10 0.427 -1.975 -2.392 -2.38 +0.77", "N11 3.421 0.014 0.303 -2.38 +0.98", "N12 0.390 -1.787 2.751 -2.38 +1.01", "N13 1.920 0.895 2.797 -2.40 +0.81", "Al14 0.375 0.006 3.395 +2.40 +0.84", "Al15 -1.145 2.739 -1.563 +2.40 +1.12", "N16 -1.239 2.929 0.315 -2.40 +0.68", "Al17 -1.203 0.933 -4.146 +2.39 +1.55", "Al18 -4.256 0.914 0.893 +2.39 +1.28", "N19 0.426 -0.029 -4.524 -2.45 +1.93"]}, "primitive_cell_Å": ["3.1071 0.0000 0.0000", "-1.5536 2.6908 0.0000", "0.0000 0.0000 4.9789"], "supercell_matrix": [[-4, 0, 0], [1, -2, 2], [2, 5, 0]], "nearest_image_Å": 12.4}, "run_times": ["r²SCAN relaxation in VASP, with core levels and a triplet's single point (160 atoms): 706 s on 16 vCPUs (AMD EPYC).", "r²SCAN relaxation of the perfect cell in VASP, with core levels (160 atoms): 205 s on 16 vCPUs (AMD EPYC).", "r²SCAN single point in VASP, and its Bader charges in critic2, 2 runs (160 atoms): 131 to 245 s each on 16 vCPUs (AMD EPYC).", "r²SCAN single points without a core hole and with each, in VASP, from a semilocal warm-up, 3 runs (160 atoms): 252 to 678 s each on 16 vCPUs (AMD EPYC, Intel Xeon).", "HSE06 single point without a core hole, in VASP, from a semilocal warm-up, 2 runs (160 atoms): 308 to 627 s each on 16 vCPUs (Intel Xeon).", "HSE06 single point with a core hole, in VASP, from a semilocal warm-up, 5 runs (160 atoms): 383 to 525 s each on 16 vCPUs (AMD EPYC).", "PBEsol single points without a core hole and with each, in VASP, from a semilocal warm-up, 3 runs (160 atoms): 89 to 328 s each on 16 vCPUs (AMD EPYC, Intel Xeon).", "PBEsol single point without a core hole, in VASP, from a semilocal warm-up (160 atoms): 59 s on 16 vCPUs (Intel Xeon)."]}